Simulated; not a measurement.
{"formula": "Nb2Co7", "space_group": "Fmmm", "property": "Bader charges", "method": {"name": "r²SCAN, with Bader's analysis of the density", "program": "our DFT code", "known_error": "In our tests on over 100 crystals, our DFT code's and VASP's mean charges of an element differed by 0.01 e in the median, and by about 0.3 e at most, in perchlorates, where our DFT code's match a calculation with all the electrons."}, "notes": ["Sites are numbered by element in the order of the structure's list, and are given only where an element's atoms differ by 0.05 e or more.", "A Bader charge is not an oxidation state: in a salt it's usually smaller, and in an alloy it also counts how the atoms share the space.", "Our own script averages the atoms' charges, and gives any maximum of the density on a bond between two like atoms of a non-metal or metalloid to those atoms.", "Electrons between the atoms, as in an electride, count as an atom's unless the density has a maximum there.", "The remaining notes are on the crystal's structure and ground state.", "r²SCAN puts the magnetic metals Cr, Fe and Co too low in energy beside many of their compounds, so one that has been made can seem unstable, most of all where that element is among its competing phases.", "r²SCAN can give a metal moments that are too large, or that the real one lacks, and can choose the wrong order."], "structure": {"cell": {"a": 4.456, "b": 8.31, "c": 11.884}, "sites": [["Nb", "8i", 0, 0, 0.3665], ["Co", "4a", 0, 0, 0], ["Co", "8e", 0.25, 0.25, 0], ["Co", "16m", 0, 0.1625, 0.1763]], "relaxed_in": "r²SCAN", "starting_structure": "a calculated one from the Materials Cloud three-dimensional crystals database, as copied in the data set Massive Atomic Diversity"}, "values": {"mean_charges_e": {"Nb": 1.2, "Co": -0.34}, "charges_of_unlike_sites_e": {"Co1": -0.4, "Co2": -0.31, "Co3": -0.34}, "mean_basin_volumes_Å3": {"Nb": 13.3, "Co": 11.9}}, "ground_state": {"method": "r²SCAN", "program": "our DFT code", "energy_above_hull_meV_per_atom": 11, "magnetic_order": "ferromagnetic"}, "notes_on_the_results": {"notes": ["The remaining notes are on the crystal's structure and ground state.", "The crystal's relaxation began in space group C2/m with 9 atoms in the primitive cell, and ended within 0.03 Å of the higher symmetry of space group Fmmm."]}, "run_times": {"this_property": ["Our DFT code, r²SCAN single point with Bader charges (9 atoms, 864 k-points, spin-polarised): 34 s on 16 vCPUs (AMD EPYC)."]}}